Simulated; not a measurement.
{"formula": "KCeGeSe4", "space_group": "P2_1", "property": "surface energy and band edges", "of": {"face": "(1 0 -1)", "termination": "Ce, with Se at 0.15 Å beneath it as cut"}, "method": {"name": "r²SCAN+rVV10 on a slab", "program": "dft", "known_error": "Magnets with a gap are untested, and on ten faces of other crystals ionisation energies were on average 0.8 eV too low in r²SCAN and 0.4 eV off in HSE06, and up to 1.7 and 1.1 too low."}, "notes": ["The slab was started in the crystal's magnetic order, and no other was tried at the face.", "Its f electrons can settle in other orbitals than the crystal's, which isn't checked directly. In our tests that moved a metal's surface energy by about 0.1 J/m², and made an oxide's far too high.", "The moments are sizes, for each element's outermost atoms, however deep those lie. Each is within a sphere whose radius is about 0.4 of its atom's shortest bond, so a change in that bond at the face changes the value by that alone.", "The cut breaks 6.0 Ce–Se (3.05 to 3.10 Å) and 3.0 K–Se (3.35 Å) bonds per nm², for the two new faces together.", "The slab's atoms weren't shaken in DFT, so any distortion that orders the orbitals at the face may have been missed. In our tests with a U on six faces whose ions have a choice of orbitals, shaking lowered two surface energies, by 12 and 23%.", "The slab is bare and stoichiometric. A learned potential (PET-OMat) chose its cut and starting positions, from which r²SCAN+rVV10 relaxed it, with its middle held. A reconstruction may have been missed.", "The remaining notes are on the crystal's structure and ground state.", "r²SCAN leaves the 4f electron of trivalent Ce at the Fermi level, which can make an insulator a metal. A partly filled 4f shell has several states in r²SCAN, and a calculation can end in one that is up to 0.1 eV per atom above the lowest.", "r²SCAN+rVV10 can choose the wrong magnetic order, or give one to a crystal that really has none."], "caution": "Some of these results are doubtful; see the notes after them.", "values": {"surface_energy_J_per_m2": 0.42, "ionisation_energy_eV": 4.11, "electron_affinity_eV": 3.21, "gap_at_face_eV": 0.9, "tensile_surface_stress_averaged_over_directions_N_per_m": -0.1, "outer_atoms_move_out_from_slab_middle_A": {"Ce": -0.42}, "moment_within_spheres_of_topmost_atoms_μB": {"Ce": 1.02}, "their_moment_within_spheres_in_the_crystal_μB": {"Ce": 1.01}}, "structure": {"cell": {"a": 6.866, "b": 7.031, "c": 8.885, "beta": 107.93}, "sites": [["K", "2a", 0.2461, 0, 0.4381], ["Ce", "2a", 0.2659, 0.0106, 0.9431], ["Ge", "2a", 0.2838, 0.4752, 0.1841], ["Se", "2a", 0.0779, 0.4228, 0.9208], ["Se", "2a", 0.0865, 0.4723, 0.3549], ["Se", "2a", 0.4678, 0.732, 0.7656], ["Se", "2a", 0.4886, 0.75, 0.22]], "relaxed_in": "r²SCAN+rVV10", "starting_structure": "a calculated one from the Materials Project", "slab": {"atoms": 42, "thickness_A": 18.5, "surface_cell": {"a": 7.03, "b": 9.41, "gamma": 90.0}}}, "ground_state": {"method": "r²SCAN+rVV10", "program": "dft", "energy_above_hull_meV_per_atom": 0, "magnetic_order": "ferromagnetic", "kind_of_order_is_decided_in_this_method": false}, "notes_on_the_results": {"notes": ["Those differ slightly, which adds to the error of any difference between the runs, and can by itself fail a check.", "A calculation of the band edges in HSE06 failed.", "The remaining notes are on the crystal's structure and ground state.", "The magnetic order is undecided, since the lowest states are too close to rank with confidence.", "Beside the open 4f shell of trivalent Ce, the gap in r²SCAN+rVV10 usually opens at the 4f levels, and one of this size was typically a third of HSE06's in our tests."]}, "run_times": {"this_property": ["The learned potential PET-OMat, first guess at the structure, which DFT may not use (14 atoms): 16 s on 4 vCPUs (Intel Xeon).", "The learned potential PET-OMat, screening and relaxations of candidate slabs, 5 runs (at most 96 atoms): from 76 s (1 face) to 6.6 min (13 faces) on 16 vCPUs, summing to 13 min.", "r²SCAN+rVV10 relaxation in a fixed cell, with its SCF unconverged, 4 runs (spin-polarised, cell with vacuum): from 22 min (28 atoms, 12 k-points) to 46 min (42 atoms, 16 k-points) on 16 vCPUs (Intel Xeon), summing to 2.4 h.", "r²SCAN+rVV10 relaxation in a fixed cell, with its SCF unconverged, 3 runs (70 atoms, 4 k-points, spin-polarised, cell with vacuum): 35 min to 1.7 h each on 32 vCPUs (Intel Xeon), summing to 4.0 h.", "r²SCAN+rVV10 relaxation in a fixed cell, 4 runs (spin-polarised, cell with vacuum): from 27 min (28 atoms, 16 k-points, 4 steps) to 98 min (42 atoms, 12 k-points, 6 steps) on 32 vCPUs (Intel Xeon), summing to 4.0 h.", "r²SCAN+rVV10 single point, 7 runs (spin-polarised): from 7.5 min (14 atoms, 72 k-points) to 43 min (28 atoms, 20 k-points, cell with vacuum) on 16 vCPUs (Intel Xeon), summing to 2.4 h.", "r²SCAN+rVV10 single point, 3 runs (spin-polarised): from 32 min (14 atoms, 560 k-points) to 56 min (42 atoms, 20 k-points, cell with vacuum) on 32 vCPUs (Intel Xeon), summing to 2.0 h.", "r²SCAN+rVV10 single point, with its SCF unconverged, 3 runs (spin-polarised): from 40 min (14 atoms, 560 k-points) to 44 min (42 atoms, 12 k-points, cell with vacuum) on 16 vCPUs (Intel Xeon), summing to 2.1 h.", "r²SCAN+rVV10 single point with band energies, with its SCF unconverged, 2 runs (42 atoms, spin-polarised, cell with vacuum): 31 min (12 k-points, bands at 14 k-points) and 45 min (20 k-points, bands at 16 k-points) on 16 vCPUs (Intel Xeon).", "r²SCAN+rVV10 single point with band energies, 2 runs (42 atoms, spin-polarised, cell with vacuum): 25 min (12 k-points, bands at 14 k-points) and 53 min (20 k-points, bands at 16 k-points) on 32 vCPUs (Intel Xeon).", "r²SCAN+rVV10 single point with band energies (14 atoms, 3×3×3 k-mesh, bands at 1 k-point, spin-polarised): 15 min on 4 vCPUs (Intel Xeon).", "r²SCAN+rVV10 single point with band energies (14 atoms, 54 k-points, bands at 1 k-point, spin-polarised): 7.1 min on 16 vCPUs (Intel Xeon).", "HSE06 single point with band energies, with its SCF unconverged, 2 runs (14 atoms, 3×3×3 k-mesh, bands at 3 k-points, spin-polarised): 2.1 to 4.2 min each on 16 vCPUs (Intel Xeon).", "PBEsol+U single point, 2 runs (14 atoms, 6 k-points, spin-polarised): 17 s to 4.0 min each on 4 vCPUs (AMD EPYC).", "PBEsol+U search for the lowest filling of the orbitals (14 atoms, 6 k-points, spin-polarised, light settings): 61 s on 4 vCPUs (AMD EPYC).", "HSE06 single point with band energies (14 atoms, 3×3×3 k-mesh, bands at 3 k-points, spin-polarised): 22 min on 16 vCPUs (AMD EPYC).", "HSE06 single point, with its SCF unconverged, 4 runs (28 atoms, spin-polarised, cell with vacuum): from 10 min (9 k-points) to 22 min (6 k-points) on 16 vCPUs (Intel Xeon), summing to 64 min.", "r²SCAN+rVV10 single point, 8 runs (spin-polarised): from 93 s (14 atoms, 105 k-points) to 19 min (42 atoms, 56 k-points, cell with vacuum) on 16 vCPUs, summing to 68 min.", "r²SCAN+rVV10 relaxation in a fixed cell, out of memory, 2 runs (70 atoms, 4 k-points, spin-polarised, cell with vacuum): 3 s each on 32 vCPUs (Intel Xeon).", "r²SCAN+rVV10 relaxation in a fixed cell, unfinished (70 atoms, 4 k-points, spin-polarised, cell with vacuum): 5.0 h on 32 vCPUs (Intel Xeon).", "Together these used 702 vCPU-hours.", "These runs were for 7 cuts of its faces together."]}}